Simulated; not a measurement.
{"formula": "C5H7O2Tl", "space_group": "Iba2", "property": "spin–orbit splittings at the band edges", "method": {"name": "r²SCAN with spin–orbit coupling", "program": "dft", "known_error": "In our tests on 11 semiconductors with no atom heavier than tellurium, r²SCAN's split-off energies were typically 5% under the measured ones (in Carrier and Wei, arXiv:cond-mat/0403409), while its gaps are usually too narrow, and its spin splittings have had only one test against measurement (Sakano et al., arXiv:1205.3005)."}, "notes": ["The bands, and so the gap, were made self-consistent with spin–orbit coupling, with no atom moved.", "Coordinates of k are in the reciprocal axes of the conventional cell.", "The remaining notes are on the crystal's structure and ground state.", "The gap in r²SCAN+rVV10 is typically 20 to 30% too narrow, by our tests."], "structure": {"cell": {"a": 10.941, "b": 20.308, "c": 5.34}, "sites": [["Tl", "8c", 0.1159, 0.2393, 0], ["H", "8c", 0.0086, 0.4276, 0.4585], ["H", "8c", 0.0136, 0.1075, 0.6442], ["H", "8c", 0.0859, 0.0334, 0.5462], ["H", "8c", 0.1126, 0.3941, 0.2443], ["H", "8c", 0.1496, 0.4684, 0.4063], ["H", "8c", 0.1347, 0.0754, 0.822], ["H", "8c", 0.2238, 0.0439, 0.2373], ["C", "8c", 0.1009, 0.0816, 0.6306], ["C", "8c", 0.1059, 0.4203, 0.4219], ["C", "8c", 0.1595, 0.3777, 0.625], ["C", "8c", 0.1912, 0.123, 0.4869], ["C", "8c", 0.2504, 0.4058, 0.7798], ["O", "8c", 0.1188, 0.3198, 0.6413], ["O", "8c", 0.2088, 0.1809, 0.5683]], "relaxed_in": "r²SCAN+rVV10", "starting_structure": "a measured one from the Crystallography Open Database"}, "values": {"r²SCAN_gap_without_the_coupling_eV": 3.14, "r²SCAN_gap_with_the_coupling_eV": 3.11, "valence_top_at": "near k = (0.03, 0.14, 0.5)", "conduction_bottom_at": "near k = (0, 0.33, 0)", "valence_spin_splitting_meV": 1, "conduction_spin_splitting_meV": 8, "conduction_spin_splitting_coefficient_α_eV_Å": 0.08}, "ground_state": {"method": "r²SCAN+rVV10", "program": "dft", "energy_above_hull_meV_per_atom": 131, "magnetic_order": "none"}, "notes_on_the_results": {"notes": ["Without the coupling, neither edge is a threefold level that lies clear of the other bands, so no split-off energy is given.", "Spins at the valence edge: the band's two branches lie 1.1 meV apart. The edge lies 0.113 Å⁻¹ from the zone-boundary point k = (0, 0.5, 0.5), where time reversal makes them meet, and 5.5 meV higher than the band there. That is more than the splitting, so the edge has been moved by something else, and no linear coefficient describes it.", "Spins at the conduction edge: the band's two branches lie 7.9 meV apart. The edge lies 0.103 Å⁻¹ from Γ, where time reversal makes them meet, and 2.7 meV lower than the band there. Near Γ they part by 2αk, with a linear coefficient α of 0.08 eV Å along [1 0 0], under 0.05 along [0 1 0], and next to nothing at right angles to both. The spins turn the opposite way to k as k goes round the point, in Dresselhaus's pattern. Their component along any one axis makes up at most 76% of their squared length, with each direction of k weighted by its splitting squared. Rashba's pattern makes up 7% of the spins' squared length, with the same weights.", "The remaining notes are on the crystal's structure and ground state.", "Its volume ends 6% smaller than in the measured structure from which it began. The calculation leaves out thermal and zero-point expansion."]}, "run_times": {"this_property": ["r²SCAN single point, 2 runs (60 atoms): 13 s (24 k-points) and 28 s (64 k-points) on 16 vCPUs (AMD EPYC).", "r²SCAN single point with band energies, 3 runs (60 atoms, 24 k-points): from 16 s (bands at 14 k-points) to 24 s (bands at 36 k-points) on 16 vCPUs (AMD EPYC), summing to 57 s.", "r²SCAN+SOC single point with band energies (60 atoms, 24 k-points, with a search for the band edges over many further k-points): 2.7 min on 16 vCPUs (AMD EPYC).", "Together these used 70 vCPU-minutes."]}}